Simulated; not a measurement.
{"step": "CCHCH(C)O* → CCHCHO* + C*", "face": "Ru(0001)", "about": "Part of a network of reactions for the thermal atomic layer deposition of Ru on itself. The slab was cut from the crystal at rev-vdW-DF2's lattice (a = 2.711, c = 4.276 Å), and is 6.4 Å thick, with its lowest 50% of atoms held. In rev-vdW-DF2's tests of this slab with Cl, CO and an adatom, a finer k-mesh than the energies' moved an energy of adsorption by up to 0.01 eV (0.5%), a wider cell (where the site was the same) by 0.01 eV (0.6%), and more held layers by 0.07 eV (3.3%), where the percentages are of those energies' mean size.", "method": "Plane-wave PAW DFT in our DFT code. rev-vdW-DF2 made the structures and vibrations, from starts that learned potentials proposed, and r²SCAN+rVV10, optB88-vdW and RPBE are single points on those structures. optB88-vdW is close kin to rev-vdW-DF2, so their agreement shows little, and RPBE has no dispersion, so it binds large fragments too weakly. A star marks what is adsorbed. Each fragment is alone in its cell on a clean face, where a film that grows is crowded and rough. Energies are electronic, with no zero-point energy unless they say so. The slab is Ru64, with its lowest 32 atoms held, in a cell of 1.02 nm² by 22.5 Å, with a dipole correction. Its k-mesh is 2×2 shifted for structures and 3×3 shifted for energies, which are extrapolated from a Gaussian smearing of 0.2 eV. Each energy had a search for lower electronic states. rev-vdW-DF2's also tested for a magnet, and the other methods have spin only where it found one. Wavenumbers are with the slab held still, so by the reduced mass the stretch of a bond to one of its atoms is too low, by up to about half where that atom is much the lighter. Reactants and products are each at their lowest found, and apart, from runs that aren't among those timed here. Atoms count as bonded within 1.22 times the sum of their covalent radii plus 0.1 Å, and hollows of different stacking aren't told apart.", "search": "The learned potential PET-MAD began 18 scans and 40 guesses with the bonds half made, and refined the lowest, which it also tried at 24 other places. Another learned potential climbed from 32 copies of the lowest tops. DFT tried 3 of the lowest paths, and a lower one may exist. Moves between sites and conformers are taken to be faster than the step. One calculator jumped between all these structures, which is the likely cause of any warning on its trajectory's energy.", "known_errors": ["Against 15 barriers of small molecules on Ru, Rh, Ir and NiAl, derived from measurements (three are those of functionals that match molecular beams, one of them RPBE), the mean absolute error was 0.41 eV (46% of the mean size) in rev-vdW-DF2, 0.50 (55%) in r²SCAN+rVV10, 0.35 (39%) in optB88-vdW and 0.16 (18%) in RPBE. On average rev-vdW-DF2 put the 7 from the gas 0.56 eV (77%) too low, the 5 splittings on the surface 0.29 eV (31%) too low and the 3 recombinations 0.28 eV (22%) too high. In rev-vdW-DF2, 29 differences between them of over 0.2 eV (0.87 on average) were 58% off, and 86% had the right sign. So rev-vdW-DF2 missed our pass mark (0.2 eV and 25%, with differences under 50% off and 85% right in sign). RPBE met it. Trends between faces are barely tested. No measured case had a halogen, a precursor or a large ligand, or was on Mo or a silicide.", "A random 162 steps were searched again on PET-MAD alone, about three times as hard and from another seed. In rev-vdW-DF2 its top was over 0.1 eV lower (about 14% of a typical barrier) in 24, and that much higher in 11. Only 10 of the lower ones were converged saddles that lead to the products, and those were at most 0.5 eV lower.", "As a test of the program alone, VASP made r²SCAN+rVV10 single points on the same structures for 1099 steps of smaller fragments without spin. Its barriers differed from our DFT code's by a mean 0.004 eV (0.6% of their mean size), and by at most 0.03."], "outcome": "The top is a saddle that was converged on DFT's forces, with a negative curvature along its mode. DFT relaxations from its two sides gave the structures before and after it. Those could stop at 0.05 eV/Å, so either may be a shelf and no true minimum.", "top_above_the_reactants_eV": {"rev-vdW-DF2": 0.7, "r²SCAN+rVV10": 0.72, "optB88-vdW": 0.7, "RPBE": 0.65, "range": "0.07 eV, 10% of their mean size (0.02 eV without RPBE)"}, "reaction_energy_eV": {"rev-vdW-DF2": -0.73, "r²SCAN+rVV10": -0.82, "optB88-vdW": -0.81, "RPBE": -0.89, "range": "0.16 eV, 20% of their mean size (0.09 eV without RPBE)", "signs": "agree"}, "rates": {"about": "By transition-state theory, at kT/h over the highest in free energy of the top and the two sides, with no tunnelling, diffusion or count of equivalent paths. Where two fragments meet, a constant is per site, and is to be multiplied by both coverages. The adsorbate's atoms vibrate harmonically on a rigid slab, with imaginary modes and those under 50 cm⁻¹ raised to that, which understates the entropy of what is loosely bound.", "°C": [200, 300, 400], "forward": {"rev-vdW-DF2_zero_point_change_to_the_top_eV": -0.08, "rev-vdW-DF2_prefactor_over_the_top_at_300_°C_per_s": "1.6e+13", "log10_rate_constant_per_s": {"rev-vdW-DF2": [6.6, 7.8, 8.6], "r²SCAN+rVV10": [6.3, 7.6, 8.5], "optB88-vdW": [6.5, 7.7, 8.6], "RPBE": [7.0, 8.2, 9.0], "range": [0.7, 0.6, 0.5], "range_without_RPBE": [0.3, 0.2, 0.1]}}, "backward": {"rev-vdW-DF2_zero_point_change_to_the_top_eV": -0.05, "rev-vdW-DF2_prefactor_over_the_top_at_300_°C_per_s": "3.0e+12", "log10_rate_constant_per_s": {"rev-vdW-DF2": [-2.2, 0.4, 2.2], "r²SCAN+rVV10": [-3.4, -0.6, 1.4], "optB88-vdW": [-3.1, -0.3, 1.6], "RPBE": [-3.5, -0.7, 1.3], "range": [1.3, 1.1, 0.9], "range_without_RPBE": [1.2, 1.0, 0.8]}}}, "in_rev-vdW-DF2": {"apart": {"CCHCH(C)O*": "C to 3 Ru (×2); C to 1 Ru; O to 2 Ru", "C*": "C to 3 Ru", "CCHCHO*": "C to 3 Ru; C to 1 Ru; O to 1 Ru"}, "along_the_path": {"before": {"eV_against_the_top_on_the_structures_mesh": -0.62, "parting_C4–C6_Å": 1.54, "bonded": "C to 3 Ru (×2); C to 1 Ru; O to 1 Ru"}, "top": {"eV_against_the_top_on_the_structures_mesh": 0.0, "parting_C4–C6_Å": 2.03, "bonded": "C to 3 Ru (×2); C to 1 Ru (×2); O to 1 Ru"}, "after": {"eV_against_the_top_on_the_structures_mesh": -0.63, "parting_C4–C6_Å": 3.1, "bonded": "C to 3 Ru (×2); C to 1 Ru (×2); O to 1 Ru"}}, "at_the_top": {"bonds_to_the_slab_Å": {"C1–Ru(s)": [2.01, 2.02, 2.08], "C2–Ru(s)": [2.2], "C4–Ru(s)": [2.41], "C6–Ru(s)": [1.94, 1.94, 2.01], "O7–Ru(s)": [2.15]}, "own_bonds_Å": {"C1–C2": 1.42, "C2–H3": 1.1, "C2–C4": 1.5, "C4–H5": 1.1, "C4–O7": 1.34}, "bader_charge_e": -1.4, "bader_charges_e": {"C1": -0.47, "C2": -0.1, "H3": 0.07, "C4": 0.62, "H5": 0.09, "C6": -0.59, "O7": -1.02}, "work_function_eV": {"clean": 5.3, "with_it": 4.92}, "d_band_centre_of_the_bonded_atoms_when_clean_eV": -1.46, "largest_move_of_a_slab_atom_Å": 0.14, "wavenumbers_cm-1": "309i 176 207 312 341 386 432 483 501 532 573 615 757 904 921 1115 1131 1237 1295 2941 3017", "structure_Å": "C1 0.00 0.00 1.32; C2 -0.78 -0.90 2.10; H3 -1.52 -0.55 2.83; C4 -0.30 -2.31 2.31; H5 0.30 -2.53 3.21; C6 1.38 -2.33 1.17; O7 -1.12 -3.31 1.96; Ru(s) -1.40 -0.78 -0.01; Ru(s) 1.43 -0.72 0.09; Ru(s) 0.01 1.62 0.12; Ru(s) -0.07 -3.19 0.08; Ru(s) 2.77 -3.17 0.10"}}, "run_times": ["a search for a fragment's poses with the learned potential PET-MAD (71 atoms): 309 s on 16 vCPUs (AMD EPYC).", "a search for a step's saddles with the learned potential PET-MAD (71 atoms): 443 s on 16 vCPUs (AMD EPYC).", "rev-vdW-DF2 search for a saddle and its ends in our DFT code, with the learned potential PET-MAD choosing the steps (71 atoms): 535 s on 16 vCPUs (AMD EPYC).", "rev-vdW-DF2 relaxation of a slab in our DFT code (64 atoms): 29 s on 16 vCPUs (AMD EPYC).", "rev-vdW-DF2 single point on a slab in our DFT code, with a search for lower electronic states, 3 runs (64 to 71 atoms): 16 to 310 s each on 16 vCPUs (AMD EPYC).", "r²SCAN+rVV10 single point on a slab in our DFT code, with a search for lower electronic states, 2 runs (64 to 71 atoms): 128 to 130 s each on 16 vCPUs (AMD EPYC).", "optB88-vdW single point on a slab in our DFT code, with a search for lower electronic states, 2 runs (64 to 71 atoms): 32 to 45 s each on 16 vCPUs (AMD EPYC).", "RPBE single point on a slab in our DFT code, with a search for lower electronic states, 2 runs (64 to 71 atoms): 24 to 37 s each on 16 vCPUs (AMD EPYC).", "searches for saddles and their ends with a learned potential, and not DFT (71 atoms): 19 s on one shared H100.", "rev-vdW-DF2 force constants of an adsorbate by finite differences in our DFT code, 2 runs (71 atoms): 218 to 378 s each on 16 vCPUs (AMD EPYC)."]}